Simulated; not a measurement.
{"formula": "Ba3AlS4Br", "space_group": "Pnma", "property": "Bader charges", "method": {"name": "r²SCAN+rVV10, with Bader's analysis of the density", "program": "our DFT code", "known_error": "In our tests on over 100 crystals, our DFT code's and VASP's mean charges of an element differed by 0.01 e in the median, and by about 0.3 e at most, in perchlorates, where our DFT code's match a calculation with all the electrons."}, "notes": ["A Bader charge is not an oxidation state: in a salt it's usually smaller, and in an alloy it also counts how the atoms share the space.", "Our own script averages the atoms' charges, and gives any maximum of the density on a bond between two like atoms of a non-metal or metalloid to those atoms.", "The remaining notes are on the crystal's structure and ground state.", "The gap in r²SCAN+rVV10 is typically 20 to 30% too narrow, by our tests."], "structure": {"cell": {"a": 12.35, "b": 9.621, "c": 8.473}, "sites": [["Ba", "4c", 0.0261, 0.25, 0.0864], ["Ba", "8d", 0.164, 0.0213, 0.5897], ["Al", "4c", 0.3945, 0.25, 0.8102], ["S", "4c", 0.2167, 0.25, 0.8621], ["S", "4c", 0.4915, 0.25, 0.0338], ["S", "8d", 0.0714, 0.5514, 0.1881], ["Br", "4c", 0.2673, 0.25, 0.33]], "relaxed_in": "r²SCAN+rVV10", "starting_structure": "a measured one from the Crystallography Open Database"}, "values": {"mean_charges_e": {"Ba": 1.51, "Al": 2.35, "S": -1.52, "Br": -0.8}, "mean_basin_volumes_Å3": {"Ba": 26.6, "Al": 4.8, "S": 32.9, "Br": 35.5}}, "ground_state": {"method": "r²SCAN+rVV10", "program": "our DFT code", "energy_above_hull_meV_per_atom": 0, "magnetic_order": "none"}, "run_times": {"this_property": ["Our DFT code, r²SCAN+rVV10 single point with Bader charges (36 atoms, 54 k-points): 32 s on 16 vCPUs (AMD EPYC)."]}}